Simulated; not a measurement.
{"formula": "BaHf(PO4)2", "space_group": "C2/m", "property": "orbital make-up of the electronic states", "method": {"name": "r²SCAN, with Löwdin's projections of the states", "program": "our DFT code", "known_error": "In our tests on 61 crystals, our DFT code and VASP agreed within 0.05 eV on a centre and 1 point on a share nine times in ten, but another choice of orbitals often changes a share by 10 to 60% of itself, and typically moves a centre by 0.1 eV, or by 0.3 for an early metal's d and 0.7 for a metal's p."}, "notes": ["Our DFT code projects the states on free atoms' orbitals, made orthogonal by Löwdin's method, and our own script averages over energy, so counts and shares are approximate.", "A shell's centre is the mean energy of the middle 80% of its filled states, over all its element's atoms, and its marks are the means around their 10% and 90% points. Its count includes its share of the bonds, so a formally empty shell has one too.", "What a shell has below the lowest energy that is counted, as in the 2s bands of N, O and F, is left out, so its count can be short.", "Energies are from the valence-band top, and states are counted down to −12 eV, or −17 for Ba 5p. A shell may have gaps between its marks, so its centre is a mean and needn't be a level. Weight in a distant band can pull a mark far out, and the centre too.", "The shares of the highest filled and the lowest empty state are means over any states that are degenerate with them. Those within 0.3 eV can differ, since a flatter band nearby can outweigh that state.", "The rest of the states lies in shells that aren't named, such as most elements' outer s, or in no orbital, as between the atoms. Most metals' empty p shells aren't projected on, so their neighbours' counts and shares take in part of that weight.", "The empty d shell of Ba is projected on for the shares, and not for the counts.", "The d shell of Ba is wide enough to take in part of the neighbours' states, so its weight in the filled states can be too high.", "These states are calculated without spin–orbit coupling, which would split Ba 5p and Hf 5d.", "The remaining notes are on the crystal's structure and ground state.", "The gap in r²SCAN is typically 20 to 30% too narrow, by our tests."], "structure": {"cell": {"a": 8.556, "b": 5.311, "c": 7.891, "beta": 93.41}, "sites": [["Ba", "2a", 0, 0, 0], ["Hf", "2c", 0, 0, 0.5], ["P", "4i", 0.3632, 0, 0.7193], ["O", "4i", 0.2277, 0, 0.5836], ["O", "4i", 0.3131, 0, 0.8996], ["O", "8j", 0.0356, 0.2636, 0.3112]], "relaxed_in": "r²SCAN", "starting_structure": "a calculated one from the Materials Project"}, "values": {"filled_shells": {"Ba 5p": {"electrons_per_atom": 6.0, "centre_eV": -10.17, "lower_mark_eV": -10.3, "upper_mark_eV": -9.5}, "Hf 5d": {"electrons_per_atom": 1.7, "centre_eV": -4.01, "lower_mark_eV": -7.4, "upper_mark_eV": -1.2}, "P 3p": {"electrons_per_atom": 1.0, "centre_eV": -4.77, "lower_mark_eV": -6.2, "upper_mark_eV": -2.2}, "O 2p": {"electrons_per_atom": 5.1, "centre_eV": -2.5, "lower_mark_eV": -6.1, "upper_mark_eV": -0.4}}, "shares_within_0.3_eV_of_the_valence_band_top_percent": {"O 2p": 97, "Ba 5d": 1, "the rest": 2}, "shares_within_0.3_eV_of_the_conduction_band_bottom_percent": {"Hf 5d": 75, "O 2p": 8, "P 3p": 4, "Ba 5d": 3, "the rest": 11}, "shares_of_the_highest_filled_state_percent": {"O 2p": 99, "the rest": 1}, "shares_of_the_lowest_empty_state_percent": {"Hf 5d": 62, "P 3p": 7, "Ba 5d": 5, "O 2p": 4, "the rest": 23}}, "ground_state": {"method": "r²SCAN", "program": "our DFT code", "energy_above_hull_meV_per_atom": 0, "magnetic_order": "none"}, "notes_on_the_results": {"notes": ["The highest energy at which Ba 5p holds most of the states is −10.07 eV, and the next band begins 1.70 eV above that."]}, "run_times": {"this_property": ["Our DFT code, r²SCAN single point with density of states, 2 runs (12 atoms, 144 k-points, 1,008-point k-mesh for the density of states): 12 to 31 s each on 16 vCPUs (AMD EPYC).", "Of these, the runs added for the analysis of the shells used 8.3 vCPU-minutes.", "Of these, the runs added for the analysis of the band edges used 3.2 vCPU-minutes."]}}